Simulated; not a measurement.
{"formula": "CrHfSnO6", "space_group": "P-31c", "property": "Bader charges", "method": {"name": "r²SCAN+U (U = 1 eV on Cr), with Bader's analysis of the density", "program": "our DFT code", "known_error": "In our tests on over 100 crystals, our DFT code's and VASP's mean charges of an element differed by 0.01 e in the median, and by about 0.3 e at most, in perchlorates, where our DFT code's match a calculation with all the electrons."}, "notes": ["A Bader charge is not an oxidation state: in a salt it's usually smaller, and in an alloy it also counts how the atoms share the space.", "Our own script averages the atoms' charges, and gives any maximum of the density on a bond between two like atoms of a non-metal or metalloid to those atoms.", "The values leave out spin–orbit coupling.", "The remaining notes are on the crystal's structure and ground state.", "r²SCAN+U can choose the wrong magnetic order, or give one to a crystal that really has none."], "structure": {"cell": {"a": 5.107, "c": 8.88}, "sites": [["Cr", "2c", "1/3", "2/3", 0.25], ["Hf", "2d", "2/3", "1/3", 0.25], ["Sn", "2b", 0, 0, 0], ["O", "12i", 0.0218, 0.3514, 0.1298]], "relaxed_in": "r²SCAN+U (U = 1 eV on Cr)", "starting_structure": "a calculated one from the Alexandria database"}, "values": {"mean_charges_e": {"Cr": 2.08, "Hf": 2.71, "Sn": 2.62, "O": -1.23}, "mean_basin_volumes_Å3": {"Cr": 6.8, "Hf": 9.8, "Sn": 10.1, "O": 12.3}}, "ground_state": {"method": "r²SCAN+U", "program": "our DFT code", "energy_above_hull_meV_per_atom": 147, "magnetic_order": "ferromagnetic"}, "notes_on_the_results": {"notes": ["The remaining notes are on the crystal's structure and ground state.", "The gap depends on the magnetic order: on the k-points of the final runs in r²SCAN+U, an order with opposed spins at +5.5 meV per Cr has a gap about 0.3 eV wider than the given order's.", "In our tests on oxides of tetravalent or pentavalent Cr, so narrow a gap in r²SCAN with a U was typically a quarter of HSE06's. So it may be several times too narrow, though the only one that we could set against measurement was too wide."]}, "run_times": {"this_property": ["Our DFT code, r²SCAN+U single point with Bader charges (18 atoms, 320 k-points, spin-polarised): 29 s on 16 vCPUs (AMD EPYC)."]}}